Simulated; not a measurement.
{"formula": "C12H22O2", "space_group": "P2_1", "property": "refractive index and optical absorption", "method": {"name": "r²SCAN+rVV10 by independent particles, moved to HSE06's gap, without excitons, local fields, phonons or spin–orbit coupling", "program": "dft", "known_error": "In our tests on three crystals of molecules or rare-gas atoms the refractive index was 6 to 9% too high, partly because their relaxed cells are denser than the measured ones."}, "notes": ["The onsets rest on HSE06's gap, which is too narrow in such crystals, and leave out excitons, which lower a real edge and so take back much of that error, or reverse it. In our two tests, that gap lay 0.3 and 0.4 eV above the measured edge of absorption.", "Coordinates of k are in the reciprocal axes of the conventional cell.", "The remaining notes are on the crystal's structure and ground state.", "In a crystal of molecules, the gap in r²SCAN+rVV10 was typically 35 to 45% narrower than by G₀W₀ in our tests."], "caution": "Some of these results are doubtful; see the notes after them.", "structure": {"cell": {"a": 6.997, "b": 5.944, "c": 13.518, "beta": 92.75}, "sites": [["C", "2a", 0.006, 0, 0.289], ["C", "2a", 0.105, 0.7825, 0.8286], ["C", "2a", 0.08, 0.1607, 0.2092], ["C", "2a", 0.1714, 0.7102, 0.5133], ["C", "2a", 0.1713, 0.0406, 0.1226], ["C", "2a", 0.2038, 0.5717, 0.6928], ["C", "2a", 0.2201, 0.8094, 0.7372], ["C", "2a", 0.2229, 0.3286, 0.2561], ["C", "2a", 0.2567, 0.5463, 0.587], ["C", "2a", 0.3555, 0.9157, 0.1524], ["C", "2a", 0.3726, 0.3807, 0.5602], ["C", "2a", 0.4285, 0.7649, 0.0713], ["H", "2a", 0.0081, 0.8234, 0.2665], ["H", "2a", 0.0127, 0.7595, 0.1075], ["H", "2a", 0.054, 0.9443, 0.9494], ["H", "2a", 0.0158, 0.7231, 0.5175], ["H", "2a", 0.0961, 0.013, 0.357], ["H", "2a", 0.1547, 0.936, 0.6874], ["H", "2a", 0.183, 0.6673, 0.8795], ["H", "2a", 0.153, 0.4402, 0.3074], ["H", "2a", 0.2028, 0.6625, 0.4379], ["H", "2a", 0.2051, 0.1698, 0.0679], ["H", "2a", 0.2286, 0.8797, 0.5265], ["H", "2a", 0.2978, 0.4611, 0.7378], ["H", "2a", 0.2868, 0.433, 0.2], ["H", "2a", 0.3346, 0.8168, 0.2195], ["H", "2a", 0.337, 0.2406, 0.2983], ["H", "2a", 0.3677, 0.8607, 0.7548], ["H", "2a", 0.3296, 0.6263, 0.0544], ["H", "2a", 0.408, 0.3557, 0.4837], ["H", "2a", 0.4351, 0.2639, 0.6144], ["H", "2a", 0.4637, 1.0423, 0.1725], ["H", "2a", 0.4321, 0.1936, 0.9062], ["H", "2a", 0.4442, 0.859, 0.0027], ["O", "2a", 0.0352, 0.8986, 0.071], ["O", "2a", 0.073, 0.986, 0.8799]], "relaxed_in": "r²SCAN+rVV10", "starting_structure": "a measured one from the Crystallography Open Database"}, "values": {"refractive_index_at_long_wavelengths": 1.6, "electronic_permittivity": 2.56, "refractive_index_at_589_nm": 1.62, "refractive_index_at_589_nm_by_polarisation": {"at 43° from c": 1.59, "at 40° from a": 1.63, "along b": 1.63}, "birefringence_at_long_wavelengths": 0.041, "birefringence_at_589_nm": 0.046, "abbe_number": 55, "onset_of_direct_absorption_at_1_per_μm_eV": 6.16, "onset_above_band_gap_eV": 0.17, "onset_of_direct_absorption_at_10_per_μm_eV": 6.16, "direct_absorption_at_589_nm_per_μm": 0, "efficiency_of_an_ideal_solar_cell_0.5_μm_thick_by_direct_absorption_percent": 0.0}, "ground_state": {"method": "r²SCAN+rVV10", "program": "dft", "energy_above_hull_meV_per_atom": 105, "magnetic_order": "none"}, "notes_on_the_results": {"notes": ["Every transition is moved up by 0.97 eV, which makes the least direct gap 6.16 eV, as in HSE06. The band gap in HSE06 is 5.99 eV, and without phonons nothing is absorbed between the two.", "The transition across r²SCAN+rVV10's least direct gap, at a point near k = (0.27, 0.4, −0.5), is allowed: its Kane energy 2|p|²/m is 1.38 eV, as a mean over polarisations. Another strong transition lies only 0.10 eV higher, and isn't counted.", "The polarisations' onsets lie close together: their spread, from where one reaches 1 per μm to where all do, is 0.01 eV.", "Up to 13 eV, the mean ε₂, smoothed by 0.1 eV, has a peak of 1.9 at 6.3 eV.", "The remaining notes are on the crystal's structure and ground state.", "Its volume ends 6% smaller than in the measured structure from which it began. The calculation leaves out thermal and zero-point expansion."]}, "run_times": {"this_property": ["HSE06 single point with band energies (72 atoms, 8 k-points, bands at 6 k-points): 46 s on 16 vCPUs (AMD EPYC).", "r²SCAN+rVV10 single point with independent-particle optics (72 atoms, 32 k-points, 16-point k-mesh for the optics, 234 bands, k·p interpolation between the k-points): 37 s on 16 vCPUs (AMD EPYC).", "r²SCAN+rVV10 single point with independent-particle optics (72 atoms, 32 k-points, 1 k-point for the optics, 108 empty bands): 35 s on 16 vCPUs (AMD EPYC).", "Together these used 31 vCPU-minutes."]}}